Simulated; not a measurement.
{"formula": "KMgBO3", "space_group": "P2_13", "property": "orbital make-up of the electronic states", "method": {"name": "r²SCAN, with Löwdin's projections of the states", "program": "our DFT code", "known_error": "In our tests on 61 crystals, our DFT code and VASP agreed within 0.05 eV on a centre and 1 point on a share nine times in ten, but another choice of orbitals often changes a share by 10 to 60% of itself, and typically moves a centre by 0.1 eV, or by 0.3 for an early metal's d and 0.7 for a metal's p."}, "notes": ["Our DFT code projects the states on free atoms' orbitals, made orthogonal by Löwdin's method, and our own script averages over energy, so counts and shares are approximate.", "A shell's centre is the mean energy of the middle 80% of its filled states, over all its element's atoms, and its marks are the means around their 10% and 90% points. Its count includes its share of the bonds, so a formally empty shell has one too.", "What a shell has below the lowest energy that is counted, as in the 2s bands of N, O and F, is left out, so its count can be short.", "Energies are from the valence-band top, and states are counted down to −12 eV, or −17 for K 3p. A shell may have gaps between its marks, so its centre is a mean and needn't be a level. Weight in a distant band can pull a mark far out, and the centre too.", "The shares of the highest filled and the lowest empty state are means over any states that are degenerate with them. Those within 0.3 eV can differ, since a flatter band nearby can outweigh that state.", "The remaining notes are on the crystal's structure and ground state.", "The gap in r²SCAN is typically 20 to 30% too narrow, by our tests."], "caution": "Some of these results are doubtful; see the notes after them.", "values": {"filled_shells": {"K 3p": {"electrons_per_atom": 6.0, "centre_eV": -11.33, "lower_mark_eV": -11.4, "upper_mark_eV": -11.3}, "B 2p": {"electrons_per_atom": 1.1, "centre_eV": -3.66, "lower_mark_eV": -4.4, "upper_mark_eV": -3.0}, "O 2p": {"electrons_per_atom": 5.2, "centre_eV": -2.05, "lower_mark_eV": -4.6, "upper_mark_eV": -0.4}}, "shares_within_0.3_eV_of_the_valence_band_top_percent": {"O 2p": 98, "the rest": 2}, "shares_within_0.3_eV_of_the_conduction_band_bottom_percent": {"O 2p": 2, "B 2p": 1, "the rest": 98}, "shares_of_the_highest_filled_state_percent": {"O 2p": 98, "the rest": 1}, "shares_of_the_lowest_empty_state_percent": {"the rest": 99}}, "structure": {"cell": {"a": 6.813}, "sites": [["K", "4a", 0.1152, 0.1152, 0.1152], ["Mg", "4a", 0.3939, 0.3939, 0.3939], ["B", "4a", 0.8444, 0.8444, 0.8444], ["O", "12b", 0.0047, 0.3345, 0.7891]], "relaxed_in": "r²SCAN", "starting_structure": "a measured one from the Crystallography Open Database"}, "ground_state": {"method": "r²SCAN", "program": "our DFT code", "energy_above_hull_meV_per_atom": 1, "magnetic_order": "none"}, "notes_on_the_results": {"notes": ["The highest energy at which K 3p holds most of the states is −11.26 eV, and the next band begins 6.15 eV above that.", "The rest of the states lies in shells that aren't named, such as most elements' outer s, or in no orbital, as between the atoms. At the conduction-band bottom it is so large that the named shells are a poor description. Most metals' empty p shells aren't projected on, so their neighbours' counts and shares take in part of that weight."]}, "run_times": {"this_property": ["Our DFT code, r²SCAN single point with density of states (24 atoms, 4×4×4 k-mesh, 8×8×8 k-mesh for the density of states): 22 s on 16 vCPUs (AMD EPYC)."]}}